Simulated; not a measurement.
{"formula": "Ag2GeO3", "space_group": "P2_12_12_1", "property": "point defect", "of": {"defect": "interstitial Ag"}, "method": {"name": "HSE06 supercell at one k-point, with the atoms held where r²SCAN left them after a search in PBEsol, and corrected for its size", "program": "VASP 6.6.1, with our DFT code for the band gap and the permittivities, and pydefect 0.10.1 for the correction", "known_error": "This sort of defect wasn't checked systematically, but donors' levels deeper than 0.1 eV were 0.3 eV from measured ones on average, and anion vacancies' 0.5 eV."}, "notes": ["Charges from +3 to −1 were calculated, in a supercell of 96 atoms whose images lie 11.6 Å apart. There, at one mean-value k-point, away from Γ, VASP relaxed nine defect structures with PBEsol, and then, with r²SCAN, the best at each charge that the defect held. A relaxation stops, often at its first step in the second functional, once it is predicted to gain under 4 meV more in the first or 8 meV in the second, and that gain is counted. One that runs out of steps may have up to 50 meV left. The size correction (after Kumagai and Oba) uses a static permittivity of 9.2 to 9.7 by axis, from our DFT code's perturbation theory with r²SCAN. That functional gives this crystal a direct gap of only 0.51 eV, so the permittivity is a rough one, from a coarse k-mesh that avoids the points of high symmetry.", "Where Ag has a partly filled d or f shell, its levels are less sure, since its structures and spins are r²SCAN's, and a hybrid too can misplace such a shell.", "Only its likeliest places were calculated, so a lower one may have been missed. Only the nearest neighbours are listed, so longer bonds may be left out.", "A shallow level's depth isn't the hybrid's own, since the model takes its mass and permittivity from the study in r²SCAN.", "The remaining notes are on the crystal's structure and ground state.", "r²SCAN puts Cu's and Ag's filled d levels too high, so such a compound's gap is typically 0.8 to 1.5 eV too narrow, and can close."], "caution": "Some of these results are doubtful; see the notes after them.", "values": {"host_band_gap_eV": 1.31, "stable_charges": [1, 0], "transition_levels": [{"charges": "+1/0", "above_valence_band_eV": 1.23, "below_conduction_band_eV": 0.09, "kind": "shallow donor"}]}, "structure": {"cell": {"a": 4.655, "b": 6.985, "c": 10.569}, "sites": [["Ag", "4a", 0.0174, 0.1039, 0.2729], ["Ag", "4a", 0.0905, 0.1292, 0.6245], ["Ge", "4a", 0.019, 0.6319, 0.5646], ["O", "4a", 0.1516, 0.9154, 0.959], ["O", "4a", 0.1945, 0.6436, 0.7107], ["O", "4a", 0.2279, 0.3282, 0.9404]], "relaxed_in": "r²SCAN", "starting_structure": "a calculated one from the Materials Project"}, "ground_state": {"method": "r²SCAN", "program": "our DFT code", "energy_above_hull_meV_per_atom": 15, "magnetic_order": "none"}, "notes_on_the_results": {"notes": ["VASP then ran HSE06 on two of the defect's structures and on the perfect cell, with the atoms held. Those are the states that were stable in r²SCAN or might become so, and the hybrid hasn't tested any other charge. The valence-band top is the perfect cell's highest level, moved by r²SCAN's step from its k-point to the true top, and the gap of 1.3 eV is HSE06's by our DFT code.", "As the Fermi level rises through the gap, the defect's charge goes from +1 to 0. (+1/0) is shallow: no deeper state of its electron was found, and a hydrogen-like model with a calculated band mass of 0.55 free-electron masses binds it by roughly 0.085 eV. No negative state was found to be stable in the gap.", "Counting from the valence-band top, the study from r²SCAN's energies, in the same gap, has (+1/0) shallow, about 0.085 eV from the conduction-band bottom by a hydrogen-like model.", "At a charge of +1, it has 2 O at 2.14 Å.", "In HSE06 some of the charge is in a band at a charge of 0, so that state is left out.", "These further numbers aren't settled. A state at a charge of 0 isn't counted, since some of the charge is in a band. If it is counted, then by HSE06's own states, at +1 and 0, (+1/0) lies 0.24 eV inside the conduction band. The energy of so spread an electron depends on the cell. At its one k-point, the perfect crystal's lowest empty level lies 0.55 eV above the conduction-band bottom, and the electron gains up to 0.10 eV by exchange with itself."]}, "run_times": {"this_property": ["Our DFT code, r²SCAN single point (24 atoms, 36 k-points): 24 s on 4 vCPUs (AMD EPYC).", "Our DFT code, HSE06 single point with band energies (24 atoms, 64 k-points, bands at 1 k-point): 2.7 min on 32 vCPUs (AMD EPYC).", "Our DFT code, r²SCAN single point with band energies (24 atoms, 64 k-points, bands at 4 k-points): 1.7 min on 4 vCPUs (Intel Xeon).", "Our DFT code, r²SCAN DFPT permittivity and Born charges with their ground state (24 atoms, 30 k-points): 5.7 min on 16 vCPUs (AMD EPYC).", "Our DFT code, r²SCAN DFPT Γ-point phonons with their ground state (24 atoms, 30 k-points): 79 min on 16 vCPUs (AMD EPYC).", "pydefect, finite-size charge corrections, 10 runs: 2 s each on 4 vCPUs (AMD EPYC), summing to 20 s.", "Its runs, timed or not, include those on the perfect crystal, and the semilocal search for the defect's structures."]}}